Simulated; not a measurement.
{"formula": "Sr2Pt2Zn", "space_group": "C2/c", "property": "optical response and colour of a metal", "method": {"name": "r²SCAN", "program": "dft", "known_error": "In our tests on 21 metals, its reflectance near 633 nm missed the measured one by 4 percentage points in the median, but by 19 to 28 in copper, TiN and AuAl₂, and in an earlier test by 38 in VN."}, "notes": ["The spectrum is that of independent particles, without local fields or spin–orbit coupling. The free electrons' damping isn't calculated, but taken as 0.1 eV. The transitions between bands are smeared by 0.1 eV, and their lifetimes, which would smooth peaks and dips, are left out.", "A reflectance is a flat surface's at normal incidence, and the colour is that of its mirror reflection in daylight. They and ε are means over polarisations. The film is free-standing and has that mean ε, and the sunlight is AM1.5G. The sphere is far smaller than the wavelength, and a value for a range is a mean over photon energy.", "The lowest plasmon is taken as the first energy at which ε₁ rises through zero with an ε₂ under 2, or under 5 if that zero is sharp. The strongest peak of energy loss can lie far higher. Over 8 eV ε₁ often grazes zero, so the plasmon can be many eV wide, and another zero could have counted. Its energy hasn't been tested against measurement."], "values": {"unscreened_plasma_energy_of_free_electrons_eV": 3.03, "least_unscreened_plasma_energy_over_polarisations_eV": 2.52, "polarisation_of_plasmon_and_onset": "in the direction in which the crystal conducts best", "lowest_plasmon_eV": 9.44, "interband_onset_eV": null, "reflectance_percent": {"450 nm": 42, "550 nm": 47, "633 nm": 49, "650 nm": 49}, "permittivity_at_633_nm": {"ε1": -0.42, "ε2": 13}, "interband_ε2": {"0.5 eV": 50, "0.75 eV": 38, "1 eV": 29, "1.25 eV": 22, "1.5 eV": 16, "2 eV": 13, "3 eV": 8.9, "5 eV": 5.6}, "plasmonic_quality_−ε1/ε2_at_633_nm": 0.03, "colour_CIELAB": {"L*": 74, "a*": 0, "b*": 5, "C*": 5}, "sunlight_absorbed_by_an_opaque_piece_percent": 47, "daylight_through_a_10_nm_film_percent": 35, "width_of_hyperbolic_range_eV": 0.0, "absorption_of_a_small_sphere_in_water_um2_per_um3": {"400 to 700 nm": 22, "700 to 1350 nm": 7.2}, "mean_interband_ε2_from_800_to_2500_nm": 30}, "structure": {"cell": {"a": 10.03, "b": 5.901, "c": 8.15, "beta": 102.57}, "sites": [["Sr", "8f", 0.1501, 0.1358, 0.1483], ["Pt", "8f", 0.1312, 0.3647, 0.5073], ["Zn", "4e", 0, 0.6025, 0.25]], "relaxed_in": "r²SCAN", "starting_structure": "a calculated one, made by putting other elements into a structure from the Materials Project or the Crystallography Open Database and relaxing it with the learned potential PET-OMat"}, "ground_state": {"method": "r²SCAN", "program": "dft", "energy_above_hull_meV_per_atom": 0, "magnetic_order": "none"}, "notes_on_the_results": {"notes": ["The free electrons' plasma energy is 3.03 eV (3.6 at 35° from a, 2.9 along b and 2.5 at 48° from c). The plasmon is given for light polarised in the direction in which the crystal conducts best. That polarisation's ε₁ first rises through zero at 6.07 eV, but with an ε₂ of 2.5 that is too damped to count as a plasmon. With such a loss a zero counts only if its width is under a fifth of its energy, and this one's width is 2.55 eV. The lowest zero that is sharp, or has little loss, is the plasmon at 9.44 eV.", "For light polarised in the direction in which the crystal conducts best, the ε₂ of the transitions between bands is already over 1 at 0.3 eV, the lowest energy that is looked at, so no onset is given. A clear window, in which it stays under 1 just above the plasmon, is looked for only where the plasmon lies under 5 eV.", "At 633 nm, by axis, ε is −6.4 + 12i at 14° from c, 2.3 + 12i along b and 2.9 + 15i at 27° from a. Depending on the polarisation, the reflectance runs from 42 to 55%, a contrast of 13 points.", "The absorption of a small sphere of it in water has no strong, clear peak between 0.5 and 5 eV, but rises to 95 μm² per μm³ by 5 eV. The sphere's plasmon needs ε₁ near −3.5 and a small ε₂.", "From 1.17 eV to 4.80 eV, ε₁ is negative for one polarisation and positive for another, and that is the widest of several such stretches. But to count as hyperbolic it has to be larger in size than ε₂ in both, and no such range is 0.05 eV wide. Within that stretch it comes nearest at 3.58 eV, where ε is −3.6 + 6.6i at 33° from a and 3.3 + 6.0i along b."]}, "run_times": {"this_property": ["r²SCAN single point with independent-particle optics (10 atoms, 288 k-points, 144-point k-mesh for the optics, 175 bands, k·p interpolation between the k-points): 91 s on 16 vCPUs (AMD EPYC)."]}}